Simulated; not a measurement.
{"formula": "AuP2", "space_group": "C2/c", "property": "optical response and colour of a metal", "method": {"name": "r²SCAN", "program": "dft", "known_error": "In our tests on 21 metals, its reflectance near 633 nm missed the measured one by 4 percentage points in the median, but by 19 to 28 in copper, TiN and AuAl₂, and in an earlier test by 38 in VN."}, "notes": ["The spectrum is that of independent particles, without local fields or spin–orbit coupling. The free electrons' damping isn't calculated, but taken as 0.1 eV. The transitions between bands are smeared by 0.1 eV, and their lifetimes, which would smooth peaks and dips, are left out.", "A reflectance is a flat surface's at normal incidence, and the colour is that of its mirror reflection in daylight. They and ε are means over polarisations. The film is free-standing and has that mean ε, and the sunlight is AM1.5G. The sphere is far smaller than the wavelength, and a value for a range is a mean over photon energy. The dip is the lowest clear local minimum from 390 to 750 nm, and its place is only rough.", "r²SCAN puts the filled d bands of Au too high, so any transitions from them begin too low, in a true metal by some tenths of an eV.", "The lowest plasmon is taken as the first energy at which ε₁ rises through zero with an ε₂ under 2, or under 5 if that zero is sharp. The strongest peak of energy loss can lie far higher. Over 8 eV ε₁ often grazes zero, so the plasmon can be many eV wide, and another zero could have counted. Its energy hasn't been tested against measurement."], "structure": {"cell": {"a": 7.344, "b": 6.103, "c": 6.154, "beta": 125.88}, "sites": [["Au", "4c", 0.25, 0.25, 0], ["P", "8f", 0.1803, 0.1305, 0.3337]], "relaxed_in": "r²SCAN", "starting_structure": "a calculated one, made by putting other elements into a structure from the Materials Project or the Crystallography Open Database and relaxing it with the learned potential PET-OMat"}, "values": {"unscreened_plasma_energy_of_free_electrons_eV": 4.3, "least_unscreened_plasma_energy_over_polarisations_eV": 3.25, "polarisation_of_plasmon_and_onset": "in the direction in which the crystal conducts best", "lowest_plasmon_eV": 17.25, "interband_onset_eV": null, "reflectance_percent": {"450 nm": 46, "550 nm": 40, "633 nm": 33, "650 nm": 33}, "permittivity_at_633_nm": {"ε1": 9.3, "ε2": 7.4}, "dip_in_reflectance": {"wavelength_nm": 670, "reflectance_percent": 32}, "interband_ε2": {"0.5 eV": 35, "0.75 eV": 21, "1 eV": 15, "1.25 eV": 8.7, "1.5 eV": 6.2, "2 eV": 7.5, "3 eV": 15, "5 eV": 11}, "colour_CIELAB": {"L*": 69, "a*": -3, "b*": -8, "C*": 8}, "sunlight_absorbed_by_an_opaque_piece_percent": 53, "daylight_through_a_10_nm_film_percent": 36, "width_of_hyperbolic_range_eV": 0.1, "absorption_of_a_small_sphere_in_water_um2_per_um3": {"400 to 700 nm": 11, "700 to 1350 nm": 9.6}, "mean_interband_ε2_from_800_to_2500_nm": 16}, "ground_state": {"method": "r²SCAN", "program": "dft", "energy_above_hull_meV_per_atom": 56, "magnetic_order": "none"}, "notes_on_the_results": {"notes": ["The free electrons' plasma energy is 4.30 eV (5.6 at 17° from c, 3.6 along b and 3.2 at 53° from a). The plasmon is given for light polarised in the direction in which the crystal conducts best. That polarisation's ε₁ first rises through zero at 1.78 eV, but with an ε₂ of 6.3 that is too damped to count as a plasmon. The lowest zero that is sharp, or has little loss, is the plasmon at 17.25 eV.", "Up to 8 eV, the mean ε₂ of the transitions between bands has a local peak of 17 at 2.8 eV. For light polarised in the direction in which the crystal conducts best, the ε₂ of the transitions between bands is already over 1 at 0.3 eV, the lowest energy that is looked at, so no onset is given. A clear window, in which it stays under 1 just above the plasmon, is looked for only where the plasmon lies under 5 eV.", "At 633 nm, depending on the polarisation, the reflectance runs from 30 to 38%, a contrast of 8 points.", "Between 0.5 and 5 eV, a small sphere of it in water absorbs with its most prominent peak at 1.67 eV, where its cross-section for each volume is 13 μm² per μm³ and ε is −2.9 + 6.8i for the polarisation that absorbs most. By 5 eV that cross-section has risen further, to 42. The sphere's plasmon needs ε₁ near −3.5 and a small ε₂.", "From 1.35 eV to 1.45 eV the crystal is hyperbolic: ε₁ is negative for one polarisation and positive for another, and in both larger in size than ε₂. The loss matters least at 1.38 eV, where ε is −11 + 9.5i at 21° from c and 5.4 + 4.7i at 56° from a. Its lower end is set by the positive ε₁, and just beyond it ε is 4.7 + 4.8i at 56° from a. Its upper end is set by the negative ε₁, and just beyond it ε is −8.5 + 8.7i at 21° from c."]}, "run_times": {"this_property": ["r²SCAN single point with independent-particle optics (6 atoms, 567 k-points, 64 bands, k·p interpolation between the k-points): 68 s on 4 vCPUs (Intel Xeon)."]}}